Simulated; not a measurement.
{"formula": "KTl2PuF6", "space_group": "C2/m", "property": "magnetic ground state among collinear orders", "method": {"name": "r²SCAN", "program": "dft", "known_error": "On compounds of Ce, Yb and the actinides in our tests, it told rightly whether a magnet has a net moment or is an antiferromagnet in 29 of 41, and gave moments to 30 of 43 that have no magnetic order."}, "notes": ["The moments are spins alone, and a site's is that within a sphere whose radius is about 0.4 of its atom's shortest bond.", "The values with spin–orbit coupling rest on a further run, with no atom moved and the spins started along c. All the others leave it out. A small change in an actinide's spin doesn't show that the coupling matters little.", "A partly filled 5f shell has several states in r²SCAN, and a calculation can end in one that is up to 0.1 eV per atom above the lowest, with another gap and another ranking of the magnetic orders.", "The moments on plutonium are the spins alone, without the orbital moment, which opposes the spin and is usually as large or larger. The real moments on plutonium, and their order, may be quite different, or they may vanish. With five 5f electrons plutonium's real moment is about 1 μB at most, and with six it is zero, so a larger spin here doesn't mean a larger real moment.", "r²SCAN puts the filled 5f levels of plutonium too high and the empty ones too low, so the real gap may be much wider than r²SCAN's, as it was by 1.5 to 2 eV in our tests of three dioxides.", "With spin–orbit coupling a gap in r²SCAN is usually too narrow, so it needn't be nearer the real one than the gap without."], "caution": "Some of these results are doubtful; see the notes after them.", "structure": {"cell": {"a": 11.65, "b": 6.422, "c": 6.81, "beta": 126.35}, "sites": [["K", "2a", 0, 0, 0], ["Tl", "4i", 0.2548, 0, 0.7237], ["Pu", "2d", 0, 0.5, 0.5], ["F", "4i", 0.2699, 0, 0.1701], ["F", "8j", 0.0785, 0.2639, 0.3487]], "relaxed_in": "r²SCAN", "starting_structure": "a calculated one from the Alexandria database"}, "values": {"magnetic_order": "ferromagnetic", "kind_of_order_is_decided_in_this_method": false, "net_moment_μB_per_formula_unit": 5.0, "magnetisation_T": 0.28, "site_moments_μB": {"Pu": 4.34}, "with_spin_orbit": {"sizes_of_spin_moments_μB": {"Pu": 4.16}, "net_spin_moment_μB_per_formula_unit": 4.83}, "without_it_on_the_same_k_points": {"sizes_of_spin_moments_μB": {"Pu": 4.34}, "net_spin_moment_μB_per_formula_unit": 5.0}, "list_of_orders": [{"order": "spins opposed in none of the Pu–Pu pairs at 6.42 Å, all at 6.60 Å, none at 6.65 Å and all at 6.81 Å", "energy_meV_per_magnetic_atom": -0.1}, {"order": "parallel spins", "energy_meV_per_magnetic_atom": 0}, {"order": "spins opposed in all of the Pu–Pu pairs at 6.42 Å, half at 6.60 Å, half at 6.65 Å and all at 6.81 Å", "energy_meV_per_magnetic_atom": 0.0}, {"order": "spins opposed in none of the Pu–Pu pairs at 6.42 Å, none at 6.60 Å, all at 6.65 Å and all at 6.81 Å", "energy_meV_per_magnetic_atom": 0.0}]}, "ground_state": {"method": "r²SCAN", "program": "dft", "energy_above_hull_meV_per_atom": 72}, "notes_on_the_results": {"notes": ["By their coarse meshes of k-points, the list's energies can be several meV off.", "The lowest orders that were compared lie within 1 meV per magnetic atom of each other, so in this method the crystal would order only below about 10 K, if at all, unless other pairs of spins couple more strongly.", "The magnetic order is undecided, since the lowest states are too close to rank with confidence. One of them has opposed spins and no net moment, and the values are for another.", "This is the lowest state found from six collinear starts. The list's distances and energies, per Pu, are from rougher runs with fewer k-points, on the structure relaxed from parallel spins. With the full k-points, and relaxed only where that promised a gain, the best other state lies within 0.1 meV per Pu of it. The gap depends on the order: in r²SCAN and on the same k-points, another state, with opposed spins and no net moment, has a gap that is 0.06 eV wider. The list leaves out further states, from +0.6 up."]}}